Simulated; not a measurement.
{"formula": "AuTaS2", "space_group": "P-6m2", "property": "optical response and colour of a metal", "method": {"name": "r²SCAN", "program": "dft", "known_error": "In our tests on 21 metals, its reflectance near 633 nm missed the measured one by 4 percentage points in the median, but by 19 to 28 in copper, TiN and AuAl₂, and in an earlier test by 38 in VN."}, "notes": ["The spectrum is that of independent particles, without local fields or spin–orbit coupling. The free electrons' damping isn't calculated, but taken as 0.1 eV. The transitions between bands are smeared by 0.1 eV, and their lifetimes, which would smooth peaks and dips, are left out.", "A reflectance is a flat surface's at normal incidence, and the colour is that of its mirror reflection in daylight. They and ε are means over polarisations. The film is free-standing and has that mean ε, and the sunlight is AM1.5G. The sphere is far smaller than the wavelength, and a value for a range is a mean over photon energy. The dip is the lowest clear local minimum from 390 to 750 nm, and its place is only rough.", "r²SCAN puts the filled d bands of Au too high, so any transitions from them begin too low, in a true metal by some tenths of an eV."], "caution": "Some of these results are doubtful; see the notes after them.", "values": {"unscreened_plasma_energy_of_free_electrons_eV": null, "polarisation_of_plasmon_and_onset": "none, as they are those of the mean ε", "lowest_plasmon_eV": null, "interband_onset_eV": 0.86, "reflectance_percent": {"450 nm": 26, "550 nm": 42, "633 nm": 44, "650 nm": 44}, "permittivity_at_633_nm": {"ε1": 14, "ε2": 15}, "dip_in_reflectance": {"wavelength_nm": 450, "reflectance_percent": 26}, "interband_ε2": {"0.5 eV": 0.0, "0.75 eV": 0.12, "1 eV": 3.3, "1.25 eV": 6.2, "1.5 eV": 8.3, "2 eV": 15, "3 eV": 7.8, "5 eV": 9.8}, "colour_CIELAB": {"L*": 72, "a*": -7, "b*": 16, "C*": 18}, "sunlight_absorbed_by_an_opaque_piece_percent": 60, "daylight_through_a_10_nm_film_percent": 30, "width_of_hyperbolic_range_eV": 0.0, "absorption_of_a_small_sphere_in_water_um2_per_um3": {"400 to 700 nm": 10, "700 to 1350 nm": 1.9}, "mean_interband_ε2_from_800_to_2500_nm": 3.6}, "structure": {"cell": {"a": 3.328, "c": 7.744}, "sites": [["Au", "1a", 0, 0, 0], ["Ta", "1d", "1/3", "2/3", 0.5], ["S", "2g", 0, 0, 0.301]], "relaxed_in": "r²SCAN", "starting_structure": "a calculated one, made by putting other elements into a structure from the Materials Project or the Crystallography Open Database and relaxing it with the learned potential PET-OMat"}, "ground_state": {"method": "r²SCAN", "program": "dft", "energy_above_hull_meV_per_atom": 2, "magnetic_order": "none"}, "notes_on_the_results": {"notes": ["In this method it is a semimetal, whose few free carriers depend on how the Fermi level is smeared. Their plasma energy comes out about 1.4 eV (1.3 across c and 1.4 along c), which is too rough to count as a value, and the plasmon gets none either.", "Up to 8 eV, the mean ε₂ of the transitions between bands has local peaks of 16 at 2.4 eV, 14 at 3.5 eV and 12 at 5.2 eV. It first reaches 1 at 0.86 eV.", "At 633 nm, depending on the polarisation, it reflects 45% across c and 43% along c, a contrast of 3 points by the unrounded values.", "Between 0.5 and 5 eV, a small sphere of it in water absorbs with its most prominent peak at 2.56 eV, where its cross-section for each volume is 22 μm² per μm³ and ε is 1.9 + 7.6i for the polarisation that absorbs most. By 5 eV that cross-section has risen further, to 28. The sphere's plasmon needs ε₁ near −3.5 and a small ε₂.", "From 6.63 eV to 8 eV, the highest that is looked at, ε₁ is negative for one polarisation and positive for another, and that is the widest of several such stretches. But to count as hyperbolic it has to be larger in size than ε₂ in both, and no such range is 0.05 eV wide. Within that stretch it comes nearest at 7.76 eV, where ε is 1.1 + 4.5i across c and −4.8 + 9.6i along c."]}, "run_times": {"this_property": ["r²SCAN single point with independent-particle optics (4 atoms, 1,014 k-points, 28 empty bands, k·p interpolation between the k-points): 19 min on 4 vCPUs (AMD EPYC)."]}}